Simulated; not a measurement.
{"material": "amorphous SiO₂/largely crystalline HfO₂ with an oxide layer of 50% Lu and 50% Sc", "family": "dipole layers between amorphous silica and largely crystalline hafnia", "design": {"dopant": "Sc", "codopant": "Lu", "share": 50}, "added_cations_1e14_per_cm2": {"Lu": 3.63, "Sc": 3.63}, "method": "Learned potentials made this structure. NEP89 quenched the two films, and PET-MAD relaxed them, and then, with every mass set to 25 u, melted the middle of the stack at 5000 K, held it at 3200 K for 4.5 ps, cooled it to 1400 K in 9 ps and then to 100 K, and relaxed it. r²SCAN at 500 eV (PAW, Γ point, dipole correction) then relaxed it for up to 12 steps, towards 0.12 eV/Å. Atoms tagged 0 stayed where the potentials put them, and those tagged 2 moved as one body. The undoped stacks' and crystalline oxides' values were calculated beforehand in the DFT code, with the same PAW files. A threshold shift is the vacuum step of a blank, which is the same stack with a layer of HfO₂, less this stack's.", "check_against_measurements": "This method missed its check: for six elements, differences between mean shifts were 0.32 V off, where 0.25 was allowed and predicting no change gives 0.44. That supports a large change's direction, and not its size. The other quantities are unchecked. No measured shift was compared for Lu. Measured with Sc alone, in other stacks: −0.05 V for a whole film of its oxide, with fixed charge taken out (Adachi et al., ECS Transactions 11(4), 157, 2007).", "limits": "There is no silicon channel, gate metal or fixed charge, and the layer was put at the interface by hand. The potentials have no explicit long-range electrostatics. PET-MAD's energies favour large dipoles more than r²SCAN's do, so it probably exaggerates differences between layers. The slab's free faces can set its gap. The melt's height is fixed by an assumed volume for each oxide, which the added thickness mostly repeats.", "note": "This is one small glass. Its step scatters from glass to glass by 0.6 to 1.2 V, depending on the layer, so only the mean of many is a prediction. A state's shares are as the DFT code divides it among the atoms, and another division would give other shares.", "zero_of_the_shifts": "The blank only adds HfO₂ to HfO₂, which should shift nothing, yet its vacuum step lies 0.26 ± 0.05 V from that of the stack with no layer, for an unknown cause. So the zero of these shifts is unsure by about that much, and those from the blank were mostly more negative than the measured ones. This layer's mean shift is negative from the blank and positive from the stack with no layer, so the calculation doesn't show which way it moves a threshold.", "threshold_shift_of_all_cells_V": {"mean": -0.151, "standard_error": 0.079, "cells": 128, "mean_from_the_stack_with_no_layer": 0.113}, "r2SCAN": {"vacuum_step_hafnia_less_silica_eV": -1.397, "slab_gap_eV": 3.893, "highest_filled_state_shares": {"Si": 0.01, "O": 0.93, "Hf": 0.02, "Sc": 0.0, "Lu": 0.03}, "lowest_empty_state_shares": {"Si": 0.0, "O": 0.41, "Hf": 0.58, "Sc": 0.01, "Lu": 0.0}, "threshold_shift_V": -0.52, "largest_force_left_eV_per_angstrom": 0.068, "dopants": {"Lu": {"effective_coordination_number": 5.08, "oxygen_bond_angstrom": 2.192, "share_of_its_oxygens_on_Si": 0.47, "share_of_its_oxygens_on_Hf": 0.58}, "Sc": {"effective_coordination_number": 5.02, "oxygen_bond_angstrom": 2.103, "share_of_its_oxygens_on_Si": 0.61, "share_of_its_oxygens_on_Hf": 0.5}}, "Si_O_Si_bridges": 40, "oxygens_on_one_Si": 16, "O_O_bonds": 0}, "structure_from_the_learned_potentials": {"cell_angstrom": [10.5, 10.5, 29.0], "elements": "Si Si O O Si O Si O O O O O Si O O O Si O O O O Si O O Si O O O O O Si O O O O O O Si O O Si O O O Si O O O O O O Si O Si O O O Si O Si Si O Si Si Si Si Si O Si O Si O O O O Hf O Hf O O Hf O O Hf Hf Hf O Hf Hf O Hf O O O O O O O O Hf Hf O O O Hf Hf O Hf O O O O O Hf O O Hf Hf O O O Hf O O O O O Hf O O O Hf Hf O O O O Hf Hf Hf O O O O Sc Lu Lu Sc O Lu O O Sc O Lu Sc O O O O O O O O", "tags": "11101100101010010100111100111001100011101110011100100000011110100000011022212222111112112111122221212221221222112112221111211121112221221121212111111111111111111111", "positions_angstrom": [[10.071, 5.483, 10.904], [4.243, 1.234, 15.579], [9.793, 7.049, 10.213], [8.092, 8.083, 7.862], [0.224, 2.941, 9.175], [3.854, 6.313, 18.193], [3.524, 4.917, 7.888], [3.116, 3.634, 6.943], [1.404, 10.052, 9.978], [4.098, 6.416, 5.396], [0.993, 0.745, 12.301], [0.769, 2.7, 5.967], [0.822, 7.041, 13.282], [2.774, 8.664, 6.366], [2.64, 6.227, 7.529], [7.6, 1.537, 9.885], [5.498, 5.743, 6.028], [10.368, 1.835, 10.281], [1.29, 6.825, 5.44], [4.812, 10.078, 5.96], [3.552, 8.544, 10.587], [4.422, 4.67, 10.752], [0.314, 4.405, 9.932], [3.556, 0.664, 10.886], [6.309, 0.128, 6.154], [5.06, 5.32, 7.535], [4.847, 8.042, 12.883], [3.945, 5.996, 11.571], [3.458, 4.615, 9.452], [6.863, 2.955, 7.597], [2.055, 2.389, 6.923], [5.181, 1.993, 9.436], [2.188, 7.677, 12.647], [10.346, 6.828, 7.781], [1.585, 2.335, 8.481], [8.13, 5.674, 8.875], [8.364, 3.748, 15.66], [4.741, 1.776, 11.001], [4.226, 3.249, 11.51], [6.619, 6.899, 5.972], [0.324, 0.382, 10.857], [5.802, 1.154, 12.098], [7.122, 7.166, 10.817], [3.594, 10.123, 8.395], [2.75, 7.057, 6.135], [8.564, 4.972, 11.276], [6.002, 4.779, 10.383], [5.917, 8.484, 15.143], [6.418, 1.572, 5.395], [9.166, 7.465, 5.54], [9.135, 1.455, 13.483], [3.431, 10.082, 6.789], [10.021, 4.987, 6.03], [7.791, 7.989, 6.255], [2.642, 0.963, 6.425], [6.151, 4.342, 5.421], [6.517, 0.387, 7.739], [3.599, 7.553, 11.878], [0.411, 5.822, 12.233], [3.044, 9.965, 9.93], [0.24, 1.141, 13.657], [9.66, 3.036, 7.95], [7.35, 5.653, 10.353], [9.029, 7.041, 8.702], [10.364, 6.546, 6.17], [6.956, 3.012, 5.964], [6.589, 1.735, 8.625], [8.534, 3.008, 5.568], [9.867, 3.431, 6.375], [3.528, 3.803, 17.522], [5.459, 7.168, 14.196], [7.341, 9.453, 5.702], [5.976, 7.432, 23.599], [8.368, 9.181, 21.592], [3.168, 0.431, 23.546], [9.312, 2.108, 15.779], [5.647, 2.182, 21.788], [9.785, 0.428, 22.077], [5.975, 0.432, 23.599], [3.118, 9.182, 21.59], [0.209, 6.593, 16.638], [5.73, 9.246, 17.988], [0.513, 1.895, 17.032], [7.516, 2.4, 19.607], [8.787, 5.657, 19.449], [7.119, 9.181, 23.176], [9.127, 5.652, 17.542], [3.957, 2.345, 18.902], [4.534, 7.432, 22.072], [8.28, 9.32, 18.351], [10.179, 9.107, 18.911], [9.624, 3.686, 19.857], [3.67, 10.446, 14.745], [5.647, 5.681, 21.787], [3.118, 2.183, 21.59], [0.726, 0.428, 23.602], [3.118, 5.685, 21.59], [4.179, 0.5, 19.892], [8.416, 3.932, 23.551], [5.574, 5.775, 19.203], [1.871, 5.679, 23.177], [5.975, 3.933, 23.601], [0.396, 9.18, 21.789], [4.227, 6.645, 15.108], [7.12, 5.681, 23.177], [1.871, 2.179, 23.177], [3.893, 2.611, 14.874], [7.12, 2.18, 23.178], [0.726, 3.93, 23.605], [3.166, 3.931, 23.545], [3.355, 1.244, 17.014], [1.218, 4.809, 16.915], [8.368, 2.182, 21.593], [4.73, 7.617, 16.777], [0.083, 8.763, 16.862], [3.168, 7.432, 23.548], [9.783, 7.429, 22.077], [4.534, 3.932, 22.073], [9.882, 0.445, 19.964], [7.231, 6.965, 19.615], [7.116, 4.388, 19.418], [2.316, 5.089, 18.566], [0.396, 5.679, 21.79], [6.212, 6.188, 17.273], [7.42, 9.733, 12.974], [5.91, 2.078, 18.266], [0.395, 2.18, 21.792], [0.205, 2.04, 19.018], [4.496, 4.071, 19.918], [0.635, 2.459, 14.54], [0.727, 7.429, 23.602], [1.872, 9.178, 23.176], [9.783, 3.929, 22.078], [8.945, 7.188, 15.579], [8.417, 7.432, 23.552], [8.417, 0.43, 23.55], [4.878, 7.695, 19.999], [6.74, 8.926, 19.781], [4.535, 0.433, 22.074], [6.956, 0.363, 17.464], [5.646, 9.182, 21.786], [1.427, 10.241, 18.68], [8.368, 5.683, 21.592], [3.153, 8.733, 17.191], [7.674, 5.65, 15.857], [2.201, 3.183, 15.952], [3.274, 9.23, 19.308], [7.866, 0.99, 11.786], [1.07, 6.577, 14.794], [1.823, 10.171, 16.457], [9.404, 10.112, 11.064], [8.591, 1.912, 17.998], [5.602, 10.072, 13.843], [1.877, 3.07, 19.298], [8.518, 8.331, 11.859], [9.308, 9.082, 15.145], [1.18, 6.827, 18.448], [5.825, 0.803, 15.717], [9.739, 7.458, 19.993], [6.686, 6.174, 14.074], [0.386, 10.422, 14.759], [10.082, 8.118, 13.274], [6.992, 0.439, 19.769], [8.368, 0.265, 15.967]]}, "structure_after_r2SCAN": {"cell_angstrom": [10.5, 10.5, 29.0], "elements": "Si Si O O Si O Si O O O O O Si O O O Si O O O O Si O O Si O O O O O Si O O O O O O Si O O Si O O O Si O O O O O O Si O Si O O O Si O Si Si O Si Si Si Si Si O Si O Si O O O O Hf O Hf O O Hf O O Hf Hf Hf O Hf Hf O Hf O O O O O O O O Hf Hf O O O Hf Hf O Hf O O O O O Hf O O Hf Hf O O O Hf O O O O O Hf O O O Hf Hf O O O O Hf Hf Hf O O O O Sc Lu Lu Sc O Lu O O Sc O Lu Sc O O O O O O O O", "tags": "11101100101010010100111100111001100011101110011100100000011110100000011022212222111112112111122221212221221222112112221111211121112221221121212111111111111111111111", "positions_angstrom": [[10.037, 5.476, 10.893], [4.154, 1.354, 15.256], [9.781, 7.047, 10.205], [8.092, 8.083, 7.862], [0.211, 2.912, 9.167], [3.791, 6.411, 17.858], [3.524, 4.917, 7.888], [3.116, 3.634, 6.943], [1.348, 9.968, 9.836], [4.098, 6.416, 5.396], [0.96, 0.637, 12.118], [0.769, 2.7, 5.967], [0.83, 7.116, 13.134], [2.774, 8.664, 6.366], [2.64, 6.227, 7.529], [7.611, 1.595, 9.851], [5.498, 5.743, 6.028], [10.305, 1.745, 10.184], [1.29, 6.825, 5.44], [4.812, 10.078, 5.96], [3.51, 8.459, 10.395], [4.409, 4.624, 10.737], [0.264, 4.353, 9.965], [3.498, 0.597, 10.852], [6.309, 0.128, 6.154], [5.06, 5.32, 7.535], [4.843, 8.136, 12.639], [3.948, 5.964, 11.547], [3.441, 4.594, 9.443], [6.863, 2.955, 7.597], [2.055, 2.389, 6.923], [5.151, 1.953, 9.394], [2.188, 7.726, 12.484], [10.346, 6.828, 7.781], [1.585, 2.335, 8.481], [8.13, 5.674, 8.875], [8.346, 3.858, 15.3], [4.675, 1.724, 10.936], [4.185, 3.193, 11.472], [6.619, 6.899, 5.972], [0.242, 0.27, 10.704], [5.765, 1.082, 11.992], [7.022, 7.175, 10.686], [3.594, 10.123, 8.395], [2.75, 7.057, 6.135], [8.517, 5.042, 11.298], [5.99, 4.722, 10.37], [5.867, 8.557, 14.907], [6.418, 1.572, 5.395], [9.166, 7.465, 5.54], [9.113, 1.568, 13.205], [3.431, 10.082, 6.789], [10.021, 4.987, 6.03], [7.791, 7.989, 6.255], [2.642, 0.963, 6.425], [6.151, 4.342, 5.421], [6.517, 0.387, 7.739], [3.588, 7.538, 11.722], [0.415, 5.822, 12.194], [2.986, 9.913, 9.871], [0.211, 1.23, 13.395], [9.66, 3.036, 7.95], [7.305, 5.647, 10.316], [9.029, 7.041, 8.702], [10.364, 6.546, 6.17], [6.956, 3.012, 5.964], [6.589, 1.735, 8.625], [8.534, 3.008, 5.568], [9.867, 3.431, 6.375], [3.463, 3.918, 17.168], [5.474, 7.255, 13.924], [7.341, 9.453, 5.702], [5.88, 7.581, 23.24], [8.272, 9.33, 21.233], [3.073, 0.58, 23.187], [9.27, 2.217, 15.477], [5.551, 2.331, 21.429], [9.689, 0.577, 21.718], [5.88, 0.581, 23.24], [3.023, 9.332, 21.23], [0.157, 6.729, 16.413], [5.629, 9.374, 17.635], [0.514, 2.059, 16.672], [7.505, 2.544, 19.238], [8.701, 5.798, 19.117], [7.024, 9.33, 22.817], [9.053, 5.752, 17.224], [3.919, 2.478, 18.531], [4.438, 7.581, 21.713], [8.181, 9.447, 18.011], [10.056, 9.288, 18.605], [9.558, 3.822, 19.508], [3.566, 10.553, 14.453], [5.551, 5.83, 21.428], [3.022, 2.332, 21.231], [0.631, 0.578, 23.243], [3.022, 5.834, 21.231], [4.12, 0.632, 19.542], [8.321, 4.082, 23.192], [5.507, 5.902, 18.866], [1.776, 5.828, 22.818], [5.88, 4.082, 23.242], [0.301, 9.329, 21.43], [4.237, 6.682, 14.792], [7.025, 5.83, 22.818], [1.776, 2.328, 22.818], [3.849, 2.731, 14.546], [7.025, 2.33, 22.818], [0.63, 4.079, 23.246], [3.071, 4.081, 23.186], [3.318, 1.349, 16.71], [1.131, 4.932, 16.66], [8.272, 2.332, 21.234], [4.633, 7.711, 16.466], [0.006, 8.894, 16.608], [3.072, 7.581, 23.189], [9.688, 7.578, 21.718], [4.439, 4.082, 21.714], [9.746, 0.623, 19.616], [7.141, 7.119, 19.271], [7.038, 4.518, 19.088], [2.267, 5.19, 18.288], [0.3, 5.829, 21.431], [6.159, 6.303, 16.95], [7.463, 9.743, 12.944], [5.872, 2.251, 17.911], [0.3, 2.329, 21.433], [0.186, 2.154, 18.651], [4.39, 4.221, 19.565], [0.638, 2.584, 14.168], [0.632, 7.578, 23.243], [1.777, 9.327, 22.817], [9.688, 4.078, 21.719], [8.904, 7.299, 15.296], [8.321, 7.581, 23.193], [8.321, 0.579, 23.191], [4.766, 7.844, 19.642], [6.617, 9.07, 19.43], [4.44, 0.582, 21.715], [6.857, 0.495, 17.133], [5.55, 9.332, 21.427], [1.323, 10.46, 18.37], [8.272, 5.833, 21.233], [3.041, 8.82, 16.86], [7.643, 5.746, 15.563], [2.137, 3.406, 15.559], [3.17, 9.383, 18.966], [7.857, 0.948, 11.686], [1.11, 6.686, 14.643], [1.757, 10.314, 16.146], [9.319, 10.012, 10.916], [8.581, 2.078, 17.628], [5.534, 10.138, 13.614], [1.827, 3.194, 18.974], [8.421, 8.247, 11.814], [9.192, 9.205, 14.889], [1.136, 6.918, 18.217], [5.729, 0.902, 15.394], [9.638, 7.612, 19.635], [6.747, 6.339, 13.73], [0.257, 10.58, 14.558], [10.117, 8.201, 13.094], [6.917, 0.587, 19.381], [8.274, 0.406, 15.665]]}, "run_times": ["melt and quench of 2 cells with the learned potential PET-MAD, 64 runs (164 atoms): 2,068 to 5,318 s each on 4 vCPUs (AMD EPYC, Intel Xeon).", "r²SCAN relaxation, 128 runs (164 atoms): 130 to 958 s each on 16 vCPUs (AMD EPYC, Intel Xeon).", "HSE06 single point, 4 runs (164 atoms): 495 to 709 s each on 16 vCPUs (AMD EPYC)."]}